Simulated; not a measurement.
{"formula": "LaNiIrO6", "space_group": "P312", "property": "core-level binding energy in X-ray photoemission", "of": {"line": "O 1s"}, "method": {"name": "r²SCAN+U (U = 2.4 eV on Ni) without the valence electrons' spin–orbit coupling, with a core electron taken out of one atom in a supercell of 72 atoms, and the valence electrons relaxed (ΔSCF)", "program": "dft", "known_error": "We have set no line with a U against a measurement. Without one, r²SCAN's own energies in crystals with a gap were usually too high, by up to 1.3 eV for a 1s line and 3.8 for others."}, "notes": ["The spins were started in the crystal's antiferromagnetic order.", "Counted from the valence band's top, an energy tells as much of that top as of the atom's charge, and a spectrum that is counted from the Fermi level would lie higher.", "The energies are the calculation's own, with no measured line to set their scale. In the supercell, the DFT code's search for a lower state of the electrons was off. Satellites, vibrations and surfaces are left out.", "The remaining notes are on the crystal's structure and ground state.", "With spin–orbit coupling a gap in r²SCAN+U is usually too narrow, so it needn't be nearer the real one than the gap without.", "The magnetic orders were compared without spin–orbit coupling, which is strong on Ir, and can change which is lowest.", "r²SCAN+U can choose the wrong magnetic order, or give one to a crystal that really has none."], "caution": "The crystal's structure or ground state is in some doubt; see the notes after the results.", "structure": {"cell": {"a": 5.102, "c": 5.193}, "sites": [["La", "1a", 0, 0, 0], ["Ni", "1d", "1/3", "2/3", 0.5], ["Ir", "1f", "2/3", "1/3", 0.5], ["O", "6l", 0.3718, 0.0044, 0.7056]], "relaxed_in": "r²SCAN+U (U = 2.4 eV on Ni)", "starting_structure": "a calculated one from the Alexandria database"}, "values": {"binding_energy_from_the_valence_band_top_eV": 527.97, "counted_from": "the valence band's top"}, "ground_state": {"method": "r²SCAN+U", "program": "dft", "energy_above_hull_meV_per_atom": 42, "magnetic_order": "antiferromagnetic", "kind_of_order_is_decided_in_this_method": false}, "notes_on_the_results": {"notes": ["The same calculation in plain r²SCAN gives 528.22 eV.", "The hole leaves the supercell charged. The DFT code adds 0.17 eV for its periodic images, with the electrons' permittivity of 8.7 to 15.4 that it gives in PBEsol+U.", "The remaining notes are on the crystal's structure and ground state.", "The magnetic order is undecided, since the states that were compared may fill their orbitals differently.", "In its magnetic order, a distortion strains the crystal by up to 1.6% and shifts atoms by up to 0.06 Å, which is averaged out in the structure that is given.", "The crystal has moments on Ir, which has no U, and in our tests on such compounds the gap in r²SCAN+U was typically a third of HSE06's."]}, "run_times": {"this_property": ["r²SCAN+U single point (18 atoms, 32 k-points, spin-polarised): 15 s on 4 vCPUs (AMD EPYC).", "PBEsol+U DFPT permittivity and Born charges with their ground state (18 atoms, 150 k-points, further k-points of its own for the field's response, spin-polarised): 2.0 min on 16 vCPUs (AMD EPYC).", "pydefect, image-charge correction: 2 s on 4 vCPUs (AMD EPYC).", "r²SCAN+U ΔSCF core-level binding energy from a ground state and a core-hole run (72 atoms, 8 k-points, spin-polarised): 6.0 min on 16 vCPUs (Intel Xeon).", "r²SCAN single point (18 atoms, 32 k-points, spin-polarised): 56 s on 4 vCPUs (AMD EPYC).", "r²SCAN ΔSCF core-level binding energy from a ground state and a core-hole run (72 atoms, 8 k-points, spin-polarised): 5.4 min on 16 vCPUs (AMD EPYC).", "Together these used 3.6 vCPU-hours."]}}